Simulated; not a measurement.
{"formula": "CuPN2", "space_group": "I-42d", "property": "phonon spectrum", "method": {"name": "harmonic phonons by finite displacements in r²SCAN", "program": "The DFT code for the forces and phonopy 4.13 for the interpolation, with our own scripts for the force constants and sums", "known_error": "In our tests of r²SCAN on insulators without moments, the highest optical frequency at Γ, without any longitudinal shift, was typically 1.3% from the measured one (91 crystals) and the entropy at 298 K 1.2% (62), with nine in ten within about 6 and 4%, but one soft polar mode was 30% too low."}, "notes": ["The force constants are from frozen waves at 4 distinct wavevectors, on a superlattice that is at least 8 Å across.", "The LO–TO splitting is from Born charges and ε∞ found by perturbation theory with r²SCAN.", "The optical frequencies at Γ are without the shift of the longitudinal modes.", "On a superlattice under 10 Å across the displacements may be off by 5% or more, since it has few of the long waves on which they rest.", "The sums over the modes are given whether or not the crystal survives to each temperature, and leave out anharmonicity and thermal expansion.", "An instability between the calculated wavevectors could be missed, as could a weak one to a uniform strain.", "The Debye temperature is that of a Debye spectrum with the same mean frequency, and can lie far from the usual one, which rests on the sound waves.", "The dispersion's lines are in the reciprocal axes of the conventional cell, and run from Γ up to the wave that doubles the primitive cell. A point with * is interpolated, which is least sure for the lowest branches, and can make a real mode imaginary. At ζ = 0 the longitudinal modes have their shift for that direction. On a superlattice under 10 Å across, a low mode with * can be off by half or more, as one was in our test of HfVGe.", "Wavevectors q are in the reciprocal axes of the conventional cell.", "The remaining notes are on the crystal's structure and ground state.", "The gap in r²SCAN is typically 20 to 30% too narrow, by our tests."], "structure": {"cell": {"a": 4.461, "c": 7.692}, "sites": [["Cu", "4a", 0, 0, 0], ["P", "4b", 0, 0, 0.5], ["N", "8d", 0.3341, 0.25, 0.125]], "relaxed_in": "r²SCAN", "starting_structure": "a calculated one from the Materials Project"}, "values": {"has_imaginary_modes": false, "highest_frequency_cm-1": 1113, "optical_frequencies_at_gamma_cm-1": [116, 119, 119, 154, 202, 202, 410, 410, 515, 515, 521, 554, 606, 607, 722, 751, 751, 978, 978, 986, 1016], "highest_longitudinal_frequency_at_gamma_cm-1": 1113, "frequencies_at_zone_boundary_cm-1": {"q = (1/2, 0, 1/2)": [97, 107, 124, 129, 136, 145, 201, 226, 372, 378, 418, 439, 440, 532, 544, 596, 617, 723, 754, 819, 977, 977, 1044, 1055], "q = (1/2, 1/2, 0)": [110, 110, 118, 118, 126, 126, 261, 261, 360, 360, 417, 417, 489, 489, 558, 558, 676, 676, 790, 790, 972, 972, 1048, 1048], "q = (0, 0, 1)": [114, 114, 119, 119, 128, 128, 270, 270, 416, 416, 438, 438, 440, 440, 544, 544, 688, 688, 786, 786, 972, 972, 1072, 1072]}, "dispersion_cm-1": {"(ζ, 0, 0)": {"ζ = 0": [0, 0, 0, 116, 119, 119, 154, 202, 206, 410, 419, 515, 521, 541, 554, 606, 607, 722, 751, 806, 978, 986, 1016, 1079], "ζ = 1/4*": [69, 83, 109, 119, 123, 133, 186, 207, 221, 407, 407, 463, 524, 536, 559, 600, 612, 730, 737, 818, 975, 986, 1025, 1069], "ζ = 1/2*": [99, 112, 122, 131, 133, 145, 226, 264, 294, 380, 400, 420, 499, 531, 558, 579, 627, 704, 753, 834, 973, 981, 1045, 1050], "ζ = 3/4*": [109, 114, 124, 129, 130, 133, 253, 289, 360, 371, 422, 434, 478, 486, 554, 557, 655, 687, 776, 820, 973, 975, 1056, 1062], "ζ = 1": [114, 114, 119, 119, 128, 128, 270, 270, 416, 416, 438, 438, 440, 440, 544, 544, 688, 688, 786, 786, 972, 972, 1072, 1072]}, "(ζ, ζ, 0)": {"ζ = 0": [0, 0, 0, 116, 119, 119, 154, 202, 206, 410, 419, 515, 521, 541, 554, 606, 607, 722, 751, 806, 978, 986, 1016, 1079], "ζ = 1/8*": [50, 56, 98, 114, 120, 126, 171, 207, 208, 406, 417, 496, 497, 555, 558, 603, 611, 724, 748, 806, 978, 985, 1021, 1074], "ζ = 1/4*": [86, 88, 114, 119, 134, 145, 213, 226, 244, 402, 417, 455, 468, 546, 562, 593, 627, 719, 753, 806, 976, 981, 1032, 1064], "ζ = 3/8*": [104, 104, 115, 120, 133, 133, 248, 250, 310, 406, 407, 424, 458, 524, 556, 574, 652, 699, 772, 801, 973, 976, 1042, 1054], "ζ = 1/2": [110, 110, 118, 118, 126, 126, 261, 261, 360, 360, 417, 417, 489, 489, 558, 558, 676, 676, 790, 790, 972, 972, 1048, 1048]}, "(0, 0, ζ)": {"ζ = 0": [0, 0, 0, 116, 119, 119, 155, 202, 202, 410, 410, 515, 515, 554, 606, 607, 607, 722, 751, 751, 978, 978, 1016, 1113], "ζ = 1/4*": [50, 50, 83, 116, 121, 121, 175, 210, 210, 410, 410, 508, 508, 547, 584, 597, 630, 718, 757, 757, 977, 977, 1023, 1109], "ζ = 1/2*": [89, 89, 110, 115, 126, 126, 232, 232, 250, 413, 413, 490, 490, 524, 564, 572, 652, 711, 769, 769, 975, 975, 1038, 1100], "ζ = 3/4*": [111, 111, 114, 114, 128, 128, 258, 258, 338, 421, 421, 464, 464, 480, 549, 551, 671, 701, 781, 781, 973, 973, 1055, 1086], "ζ = 1": [114, 114, 119, 119, 128, 128, 270, 270, 416, 416, 438, 438, 440, 440, 544, 544, 688, 688, 786, 786, 972, 972, 1072, 1072]}}, "density_of_states": {"bin_width_cm-1": 100, "percent_of_modes": [3, 23, 9, 5, 15, 12, 6, 7, 4, 8, 8, 0]}, "mean_frequency_cm-1": 493, "mean_frequency_by_element_cm-1": {"Cu": 129, "P": 549, "N": 648}, "debye_temperature_of_the_mean_frequency_K": 947, "widest_gap_cm-1": 137, "branch_groups": [{"branches": 6, "range_cm-1": [0, 147], "kinetic_energy_percent": {"Cu": 94}}, {"branches": 14, "range_cm-1": [154, 835], "kinetic_energy_percent": {"N": 61, "P": 37}}, {"branches": 2, "range_cm-1": [972, 987], "kinetic_energy_percent": {"N": 82, "P": 18}}, {"branches": 2, "range_cm-1": [1016, 1113], "kinetic_energy_percent": {"N": 84, "P": 16}}], "zero_point_energy_meV_per_atom": 91.8, "vibrational_free_energy_meV_per_atom": {"50 K": 92, "100 K": 90, "200 K": 83, "298 K": 69, "600 K": -3, "1000 K": -150}, "vibrational_entropy_J_per_K_mol_atoms": {"50 K": 1.1, "100 K": 4.2, "200 K": 10.4, "298 K": 16.0, "600 K": 29.3, "1000 K": 40.9}, "isochoric_heat_capacity_J_per_K_mol_atoms": {"50 K": 2.8, "100 K": 6.5, "200 K": 11.9, "298 K": 15.9, "600 K": 21.6, "1000 K": 23.6}, "isochoric_specific_heat_at_298_K_J_per_g_K": 0.519, "mean_on_site_force_constant_N_per_m": {"Cu": 73, "P": 673, "N": 405}, "rms_displacement_along_one_axis_at_298_K_Å": {"Cu": 0.091, "P": 0.052, "N": 0.063}, "rms_displacement_along_one_axis_at_0_K_Å": {"Cu": 0.047, "P": 0.037, "N": 0.049}, "rms_displacement_by_axis_at_298_K_Å": {"Cu": {"c": 0.1, "perpendicular to c": 0.087}, "P": {"c": 0.052, "perpendicular to c": 0.052}, "N": {"c": 0.064, "perpendicular to c": 0.062}}}, "ground_state": {"method": "r²SCAN", "program": "dft", "energy_above_hull_meV_per_atom": 16, "magnetic_order": "none"}, "notes_on_the_results": {"notes": ["The zone's boundary is listed only where a wave doubles the cell. The softest mode there has 86% of its kinetic energy on Cu. Cu moves furthest."]}, "run_times": {"this_property": ["r²SCAN single point, 9 runs (8 atoms, 288 k-points): 8 to 17 s each on 4 vCPUs (AMD EPYC), summing to 99 s.", "r²SCAN single point, 23 runs (16 atoms, 144 k-points): 8 to 15 s each on 16 vCPUs, summing to 3.8 min.", "r²SCAN DFPT permittivity and Born charges with their ground state (8 atoms, 200 k-points, further k-points of its own for the field's response): 12 s on 4 vCPUs (AMD EPYC).", "phonopy, phonon spectrum and thermal properties from given force constants (8 atoms): 2 s on 4 vCPUs (AMD EPYC).", "phonopy, phonon density of states from given force constants (8 atoms): 2 s on 4 vCPUs (AMD EPYC).", "phonopy, phonon dispersion from given force constants (8 atoms): 2 s on 4 vCPUs (AMD EPYC).", "Together these used 69 vCPU-minutes."]}}